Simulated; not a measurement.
{"formula": "Nb", "space_group": "Im-3m", "property": "vacancy", "of": {"defect": "Nb vacancy", "charge": 0}, "method": {"name": "r²SCAN supercell, relaxed in a fixed cell", "program": "dft", "known_error": "In 25 pure metals the vacancy's energy was 0.3 eV from the measured one on average and up to 1.1 eV off; no alloy or metallic compound was checked, and of magnetic compounds only two oxides, whose O vacancies were 0.3 and 0.9 eV too high."}, "notes": ["It is in a supercell of 54 atoms that repeats every 9.9 Å."], "values": {"formation_energy_with_its_atom_put_in_its_element_eV": 2.93, "the_same_with_no_atom_moved_eV": 3.27, "element_as": "bcc Nb (space group Im-3m)", "change_of_net_moment_muB": 0.0}, "measured": ["The measured formation enthalpy of a vacancy is 2.65 eV, by positron annihilation (quoted from Kraftmakher's compilation).", "Measured on Nb (bcc, Im-3m): vacancy formation energy 2.7 eV.", "Measured on Nb (bcc, Im-3m): vacancy formation energy 2.75 eV."], "structure": {"cell": {"a": 3.302}, "sites": [["Nb", "2a", 0, 0, 0]], "relaxed_in": "r²SCAN", "starting_structure": "a measured one from the Crystallography Open Database"}, "ground_state": {"method": "r²SCAN", "program": "dft", "energy_above_hull_meV_per_atom": 0, "magnetic_order": "none"}, "notes_on_the_results": {"notes": ["Relaxing moves the nearest atoms: 14 Nb by between 0.14 Å inwards and 0.06 Å outwards.", "A learned potential (PET-OMat) gave DFT its first guess, and found no other low minimum by pushing the atoms around this vacancy."]}, "run_times": {"this_property": ["The learned potential PET-OMat, relaxations of a supercell with a vacancy (53 atoms, 1 defect position): 22 s on 16 vCPUs (Intel Xeon).", "r²SCAN relaxation in a fixed cell, 2 runs (3×3×3 k-mesh): 81 s (54 atoms, 3 steps) and 2.2 min (53 atoms, 4 steps) on 16 vCPUs (AMD EPYC).", "r²SCAN single point, 3 runs (53 atoms): from 27 s (128 k-points) to 1.8 min (3×3×3 k-mesh, spin-polarised) on 16 vCPUs (AMD EPYC), summing to 3.7 min.", "r²SCAN single point, 3 runs: from 1 s (1 atom, 1,458 k-points) to 63 s (53 atoms, 3×3×3 k-mesh) on 4 vCPUs, summing to 68 s.", "Together these used 2.1 vCPU-hours.", "Its runs, timed or not, include those on the perfect crystal, but not any shared ones behind its element's energy."]}}